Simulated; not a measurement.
{"formula": "ZrO", "space_group": "P-62m", "property": "Seebeck coefficient against doping and temperature", "of": {"carriers": "electrons"}, "method": {"name": "Boltzmann equation at a constant relaxation time, on r²SCAN's bands with spin–orbit coupling", "program": "The DFT code and BoltzTraP2 26.3.1", "known_error": "In our tests on six undoped semimetals at 300 K, it had the wrong sign in four, and missed the measured coefficients by 9 to 177 μV/K. Our only test on a doped crystal whose bands overlap by over 0.1 eV in r²SCAN was Cu₃SbSe₄, which is really a semiconductor, and there it missed measured coefficients by up to 340 μV/K."}, "notes": ["BoltzTraP2 interpolated the bands from 280 k-points that symmetry leaves distinct, and misses further points near the edges by about 1 meV.", "Each mass is that of one parabolic band with as many electrons and the same conductivity or Seebeck coefficient. Those are of the electrons alone, and count the undoped crystal's own among them.", "The values without an axis are for grains of all orientations side by side.", "While one sign of carrier conducts, the coefficient depends on how the relaxation time changes with energy, and not on its length. The second set of values has scattering in proportion to the density of states, which in doped crystals missed measurements by more, nearly always falling short, and sometimes had the wrong sign. Among undoped semimetals it had the measured sign in CoSi, NbP, NbAs and TaAs, but on r²SCAN's bands not in Fe₂VAl.", "Doping only moves the Fermi level in the static crystal's bands, which is crude at 10²¹ per cm³. Phonon drag and polarons are left out, and whether the crystal can be so doped or so heated isn't calculated."], "caution": "Some of these results are doubtful; see the notes after them.", "values": {"net_doping_per_cm3": [1e+18, 1e+19, 1e+20, 1e+21], "seebeck_coefficient_microvolt_per_K": {"300 K": [9, 8, -13, -47], "600 K": [6, 4, -19, -70], "900 K": [2, -1, -23, -85]}, "seebeck_coefficient_with_scattering_by_density_of_states_microvolt_per_K": {"300 K": [-77, -79, -50, 101], "600 K": [-75, -74, -47, 90], "900 K": [-60, -59, -42, 68]}, "seebeck_coefficient_by_axis_microvolt_per_K": {"a": {"300 K": [-14, -15, -20, -42], "600 K": [-28, -28, -34, -59], "900 K": [-38, -39, -46, -69]}, "c": {"300 K": [84, 84, 30, -61], "600 K": [109, 107, 54, -104], "900 K": [109, 106, 62, -137]}}, "conductivity_over_relaxation_time_1e18_per_ohm_m_s": {"300 K": [13, 13, 13, 40], "600 K": [15, 15, 15, 38], "900 K": [17, 17, 17, 36]}, "conductivity_over_relaxation_time_by_axis_1e18_per_ohm_m_s": {"a": {"300 K": [15, 15, 18, 45], "600 K": [16, 17, 19, 43], "900 K": [18, 18, 20, 41]}, "c": {"300 K": [9.3, 8.8, 5.4, 30], "600 K": [11, 11, 7.7, 27], "900 K": [14, 13, 11, 26]}}, "undoped_seebeck_coefficient_microvolt_per_K": {"300 K": 9, "600 K": 7, "900 K": 2}, "undoped_seebeck_coefficient_with_scattering_by_density_of_states_microvolt_per_K": {"300 K": -77, "600 K": -75, "900 K": -60}, "undoped_seebeck_coefficient_by_axis_microvolt_per_K": {"a": {"300 K": -14, "600 K": -28, "900 K": -38}, "c": {"300 K": 84, "600 K": 109, "900 K": 109}}, "undoped_conductivity_over_relaxation_time_1e18_per_ohm_m_s": {"300 K": 13, "600 K": 15, "900 K": 17}, "undoped_conductivity_over_relaxation_time_by_axis_1e18_per_ohm_m_s": {"a": {"300 K": 15, "600 K": 16, "900 K": 18}, "c": {"300 K": 9.4, "600 K": 11, "900 K": 14}}, "undoped_carriers_of_each_sign_per_cm3": {"300 K": 7.9e+19, "600 K": 9.6e+19, "900 K": 1.3e+20}, "fermi_level_above_the_conduction_band_bottom_eV": {"300 K": [0.35, 0.35, 0.41, 0.81], "600 K": [0.37, 0.37, 0.43, 0.77], "900 K": [0.39, 0.39, 0.44, 0.72]}, "conductivity_mass_in_electron_masses": {"300 K": [0.22, 0.22, 0.25, 0.71], "600 K": [0.24, 0.24, 0.27, 0.74], "900 K": [0.29, 0.29, 0.32, 0.79]}, "seebeck_mass_in_electron_masses": {"300 K": [0.18, 0.18, 0.19, 1.6], "600 K": [0.19, 0.19, 0.21, 1.2], "900 K": [0.23, 0.23, 0.26, 1.0]}, "highest_power_factor_over_relaxation_time_1e10_W_per_m_K2_s": {"300 K": 8.7, "600 K": 19, "900 K": 26}, "doping_at_that_power_factor_per_cm3": {"300 K": 1e+21, "600 K": 1e+21, "900 K": 1e+21}, "seebeck_coefficient_at_that_power_factor_microvolt_per_K": {"300 K": -47, "600 K": -70, "900 K": -85}, "overlap_of_these_bands_eV": 0.39}, "structure": {"cell": {"a": 5.285, "c": 3.192}, "sites": [["Zr", "1a", 0, 0, 0], ["Zr", "2d", "1/3", "2/3", 0.5], ["O", "3f", 0.4057, 0, 0]], "relaxed_in": "r²SCAN", "starting_structure": "a calculated one from the Materials Cloud three-dimensional crystals database, as copied in the data set Massive Atomic Diversity"}, "ground_state": {"method": "r²SCAN", "program": "dft", "energy_above_hull_meV_per_atom": 0, "magnetic_order": "none"}, "notes_on_the_results": {"notes": ["The undoped crystal's own electrons and holes change the coefficient by 10 μV/K or more up to 10²⁰ per cm³ at 300 K, up to 10²⁰ at 600 K and up to 10²⁰ at 900 K, and the second set's often at heavier doping and lower temperature too. Those values, of which some even have their sign reversed, hang on the overlap, and on giving electrons and holes the same relaxation time. r²SCAN can close a real gap. HSE06 gives these bands no gap.", "The bands have an overlap of 0.39 eV, against an overlap of 0.39 eV without spin–orbit coupling. A narrow gap or an overlap can change much with the method, and these results with it.", "Within 0.3 eV of their bottom, the conduction bands have minima at Γ (one valley).", "If the real crystal has a gap, even HSE06 may leave it too narrow or closed, since the structure was relaxed without one, which can move the bonds that set it.", "The undoped values hang on the overlap, and the coefficient above all on the assumption that electrons and holes have the same relaxation time. At 300, 600 and 900 K the two sets disagree even in its sign, so the bands alone don't settle it.", "The highest power factor is sought among the dopings of 10¹⁷ to 10²¹ per cm³ that give the coefficient the carriers' own sign, and leave the Fermi level within 0.5 eV of the overlap. At 300, 600 and 900 K it is still rising at one of those limits. At 300, 600 and 900 K its coefficient is under 100 μV/K in size, so the carriers' own conduction of heat would leave a poor thermoelectric.", "The remaining notes are on the crystal's structure and ground state.", "The ground state's bands, in r²SCAN, touch or overlap only slightly, and that functional can close a real gap."]}, "run_times": {"this_property": ["r²SCAN+SOC single point with band energies, 4 runs (6 atoms, 832 k-points): from 15 s (bands at 56 k-points) to 32 s (bands at 135 k-points) on 16 vCPUs, summing to 87 s.", "BoltzTraP2, band interpolation and Boltzmann transport (6 atoms, 10 bands, 280 irreducible k-points): 36 s on 4 vCPUs (Intel Xeon).", "BoltzTraP2, band interpolation and search for valleys (6 atoms, 10 bands, 280 irreducible k-points): 25 s on 4 vCPUs (Intel Xeon).", "Together these used 27 vCPU-minutes."]}}